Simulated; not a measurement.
{"formula": "MnFe3Sb2(PO4)6", "space_group": "P1", "property": "Bader charges", "method": {"name": "r²SCAN+U (U = 1.7 eV on Mn and 2.5 eV on Fe), with Bader's analysis of the density", "program": "our DFT code", "known_error": "In our tests on over 100 crystals, our DFT code's and VASP's mean charges of an element differed by 0.01 e in the median, and by about 0.3 e at most, in perchlorates, where our DFT code's match a calculation with all the electrons."}, "notes": ["Sites are numbered by element in the order of the structure's list, and are given only where an element's atoms differ by 0.05 e or more.", "A Bader charge is not an oxidation state: in a salt it's usually smaller, and in an alloy it also counts how the atoms share the space.", "Our own script averages the atoms' charges, and gives any maximum of the density on a bond between two like atoms of a non-metal or metalloid to those atoms.", "The values leave out spin–orbit coupling.", "The remaining notes are on the crystal's structure and ground state.", "In our tests on oxides, the gap in r²SCAN with a U missed measured ones by 0.5 eV on average, and was about as often too wide as too narrow.", "r²SCAN+U can choose the wrong magnetic order, or give one to a crystal that really has none.", "With a U, an order of the d orbitals can distort a crystal far more than it really does."], "caution": "The crystal's structure or ground state is in some doubt; see the notes after the results.", "structure": {"cell": {"a": 8.44, "b": 8.542, "c": 8.697, "alpha": 115.45, "beta": 90.6, "gamma": 119.53}, "sites": [["Mn", "1a", 0, 0, 0], ["Fe", "1a", 0.1501, 0.2968, 0.5564], ["Fe", "1a", 0.4786, 0.9349, 0.479], ["Fe", "1a", 0.6917, 0.3597, 0.0641], ["Sb", "1a", 0.2927, 0.5882, 0.9802], ["Sb", "1a", 0.8085, 0.6156, 0.4831], ["P", "1a", 0.0842, 0.4592, 0.2875], ["P", "1a", 0.3033, 0.1636, 0.8041], ["P", "1a", 0.3828, 0.1734, 0.3101], ["P", "1a", 0.5959, 0.8796, 0.8093], ["P", "1a", 0.7859, 0.8506, 0.2721], ["P", "1a", 0.8615, 0.4059, 0.7401], ["O", "1a", 0.0705, 0.3101, 0.1025], ["O", "1a", 0.0764, 0.4716, 0.759], ["O", "1a", 0.1112, 0.4058, 0.4263], ["O", "1a", 0.1311, 0.9944, 0.8208], ["O", "1a", 0.2133, 0.0606, 0.1525], ["O", "1a", 0.2288, 0.6815, 0.3379], ["O", "1a", 0.2415, 0.3055, 0.7831], ["O", "1a", 0.3588, 0.2949, 0.4878], ["O", "1a", 0.3608, 0.0681, 0.6457], ["O", "1a", 0.4313, 0.0254, 0.3113], ["O", "1a", 0.4562, 0.6964, 0.8416], ["O", "1a", 0.4616, 0.3233, 0.9779], ["O", "1a", 0.5123, 0.8153, 0.6214], ["O", "1a", 0.5616, 0.3522, 0.2956], ["O", "1a", 0.5906, 0.8083, 0.2885], ["O", "1a", 0.6155, 0.0776, 0.9509], ["O", "1a", 0.7354, 0.1777, 0.6114], ["O", "1a", 0.7867, 0.8971, 0.82], ["O", "1a", 0.7884, 0.6583, 0.2397], ["O", "1a", 0.8268, 0.8974, 0.1216], ["O", "1a", 0.8358, 0.5321, 0.671], ["O", "1a", 0.8459, 0.469, 0.9289], ["O", "1a", 0.8859, 0.4386, 0.2844], ["O", "1a", 0.9434, 0.0236, 0.4481]], "relaxed_in": "r²SCAN+U (U = 1.7 eV on Mn and 2.5 eV on Fe)", "starting_structure": "a calculated one from the Materials Project"}, "values": {"mean_charges_e": {"Mn": 1.95, "Fe": 2.05, "Sb": 2.12, "P": 3.89, "O": -1.49}, "charges_of_unlike_sites_e": {"Fe1": 2.0, "Fe2": 2.11, "Fe3": 2.04, "O1": -1.53, "O2": -1.47, "O3": -1.5, "O4": -1.46, "O5": -1.5, "O6": -1.52, "O7": -1.45, "O8": -1.47, "O9": -1.52, "O10": -1.51, "O11": -1.47, "O12": -1.48, "O13": -1.5, "O14": -1.46, "O15": -1.5, "O16": -1.49, "O17": -1.52, "O18": -1.45, "O19": -1.49, "O20": -1.48, "O21": -1.5, "O22": -1.5, "O23": -1.46, "O24": -1.46}, "mean_basin_volumes_Å3": {"Mn": 9.2, "Fe": 7.8, "Sb": 19.8, "P": 2.8, "O": 15.7}}, "ground_state": {"method": "r²SCAN+U", "program": "our DFT code", "energy_above_hull_meV_per_atom": 57, "magnetic_order": "ferrimagnetic", "kind_of_order_is_decided_in_this_method": false}, "notes_on_the_results": {"notes": ["The remaining notes are on the crystal's structure and ground state.", "The crystal's relaxation began in space group R3 with 36 atoms in the primitive cell, and didn't keep that symmetry.", "The magnetic order is undecided, since the lowest states are too close to rank with confidence."]}, "run_times": {"this_property": ["Our DFT code, r²SCAN+U single point with Bader charges (36 atoms, 90 k-points, spin-polarised): 4.1 min on 16 vCPUs (AMD EPYC)."]}}